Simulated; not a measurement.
{"formula": "TiIr", "space_group": "Pm-3m", "property": "Bader charges", "method": {"name": "r²SCAN, with Bader's analysis of the density", "program": "our DFT code", "known_error": "In our tests on over 100 crystals, our DFT code's and VASP's mean charges of an element differed by 0.01 e in the median, and by about 0.3 e at most, in perchlorates, where our DFT code's match a calculation with all the electrons."}, "notes": ["A Bader charge is not an oxidation state: in a salt it's usually smaller, and in an alloy it also counts how the atoms share the space.", "Our own script averages the atoms' charges, and gives any maximum of the density on a bond between two like atoms of a non-metal or metalloid to those atoms.", "Electrons between the atoms, as in an electride, count as an atom's unless the density has a maximum there.", "The values leave out spin–orbit coupling.", "The remaining notes are on the crystal's structure and ground state.", "A real form can lie above another if it is made at high pressure or temperature. DFT can also misrank two forms, as r²SCAN puts rutile above anatase, and hcp Co above bcc.", "The magnetic orders were compared without spin–orbit coupling, which is strong on Ir, and can change which is lowest."], "caution": "The crystal's structure or ground state is in some doubt; see the notes after the results.", "values": {"mean_charges_e": {"Ti": 1.55, "Ir": -1.55}, "mean_basin_volumes_Å3": {"Ti": 8.9, "Ir": 21.1}}, "structure": {"cell": {"a": 3.106}, "sites": [["Ti", "1a", 0, 0, 0], ["Ir", "1b", 0.5, 0.5, 0.5]], "relaxed_in": "r²SCAN", "starting_structure": "a calculated one from the Materials Project"}, "ground_state": {"method": "r²SCAN", "program": "our DFT code", "energy_above_hull_meV_per_atom": 112, "magnetic_order": "ferromagnetic"}, "notes_on_the_results": {"notes": ["The remaining notes are on the crystal's structure and ground state.", "The crystal lies 112 meV per atom above another structure of this formula, one from OQMD in space group Cmmm.", "DFT often gives a metal weak moments that the real one lacks, so this one's may not be real."]}, "run_times": {"this_property": ["Our DFT code, r²SCAN single point with Bader charges (2 atoms, 6,750 k-points, spin-polarised): 14 s on 4 vCPUs (AMD EPYC)."]}}